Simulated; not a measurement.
{"formula": "Sc3Ir2In4", "space_group": "P-6", "property": "Bader charges", "method": {"name": "r²SCAN, with Bader's analysis of the density", "program": "our DFT code", "known_error": "In our tests on over 100 crystals, our DFT code's and VASP's mean charges of an element differed by 0.01 e in the median, and by about 0.3 e at most, in perchlorates, where our DFT code's match a calculation with all the electrons."}, "notes": ["Sites are numbered by element in the order of the structure's list, and are given only where an element's atoms differ by 0.05 e or more.", "A Bader charge is not an oxidation state: in a salt it's usually smaller, and in an alloy it also counts how the atoms share the space.", "Our own script averages the atoms' charges, and gives any maximum of the density on a bond between two like atoms of a non-metal or metalloid to those atoms.", "Electrons between the atoms, as in an electride, count as an atom's unless the density has a maximum there.", "The values leave out spin–orbit coupling."], "caution": "The crystal's structure or ground state is in some doubt; see the notes after the results.", "values": {"mean_charges_e": {"Sc": 1.55, "Ir": -1.84, "In": -0.24}, "charges_of_unlike_sites_e": {"Ir1": -1.55, "Ir2": -2.14, "In1": -0.98, "In2": 0.01}, "mean_basin_volumes_Å3": {"Sc": 11.7, "Ir": 26.2, "In": 23.2}}, "structure": {"cell": {"a": 7.814, "c": 3.415}, "sites": [["Sc", "3j", 0.0407, 0.4059, 0], ["Ir", "1a", 0, 0, 0], ["Ir", "1d", "1/3", "2/3", 0.5], ["In", "1f", "2/3", "1/3", 0.5], ["In", "3k", 0.2744, 0.27, 0.5]], "relaxed_in": "r²SCAN", "starting_structure": "a calculated one, made by putting other elements into a structure from the Materials Project or the Crystallography Open Database and relaxing it with the learned potential PET-OMat"}, "ground_state": {"method": "r²SCAN", "program": "our DFT code", "energy_above_hull_meV_per_atom": 0, "magnetic_order": "ferromagnetic", "kind_of_order_is_decided_in_this_method": false}, "notes_on_the_results": {"notes": ["The remaining notes are on the crystal's structure and ground state.", "The magnetic order is undecided, since the lowest states are too close to rank with confidence. DFT often gives a metal weak moments that the real one lacks, so this one's may not be real."]}, "run_times": {"this_property": ["Our DFT code, r²SCAN single point with Bader charges (9 atoms, 720 k-points, spin-polarised): 44 s on 16 vCPUs (AMD EPYC)."]}}